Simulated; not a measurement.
{"material": "amorphous Ge₁O₁.₄₅N₀.₃₆ on GaN", "family": "amorphous insulators on GaN and silicon carbide", "design": {"channel": "GaN", "host": "Ge", "guest": null, "share": 0.5, "nitrogen": 0.2}, "what": "one periodic stack of amorphous Ge₁O₁.₄₅N₀.₃₆ and GaN(0001), with two interfaces", "formula": "Ga120Ge44H18N138O70", "method": "Quenched from the melt with the learned potential PET-MAD, and partly relaxed in r²SCAN with the channel's inner planes held. The barriers use this stack's line-up, HSE06 edges for the channel, and dielectric-dependent PBE0 edges for the vibrating glass. The channel is two mirrored halves, whose backs are capped with hydrogen and face each other across a gap.", "check_against_measurements": {"summary": "Barriers for holes were compared with 18 photoemission values from three groups, mostly of simple oxides on GaN. A change of insulator within one group's values was 0.63 eV off, against 1.03 eV for predicting no change, but among the metal oxides alone it was hardly better than predicting no change. Barriers for electrons failed the same check (1.6 eV off, no better than no change), and oxynitrides, the interface's own dipole and the other properties are unchecked.", "properties": {"barrier for holes": {"bar": "missed, with an error in a change of 0.63 eV, where 0.5 was allowed and predicting no change gives 1.03", "least_change_taken_as_resolved": "0.65 eV"}}, "failed": {"barrier for electrons": "an error in a change of 1.63 eV, against a bar of 0.50 and 1.60 for predicting no change"}}, "known_limit": "Against 12 measured cases on GaN and SiC, ten of this method's conduction edges were within about 0.8 eV, as often high as low. MgO's was about 3 eV too low, and that of an oxide of Al and Ti 1.5 eV too high. So a change in the barrier for electrons between insulators was no better than predicting none.", "caveats": ["By our own rule, a cell is partly crystallised if its cations' strongest Bragg peak is over half a perfect crystal's. Glassy ones have 0.15 to 0.4 of it, and some lie between.", "The hybrid's gaps of these glasses can miss those of real films by about 2 eV either way. Silica's is 9.9 eV against a measured 8.9 (Afanas'ev and Stesmans, 2000), and MgO's barriers on GaN are 2.3 eV for holes and 0.1 for electrons, against a measured 1.2 and 2.8 (Supardan and colleagues, 2019)."], "quench_ps": 13.8, "partly_crystallised": false, "strongest_bragg_peak_of_the_cations": 0.191, "barriers_ev": {"electrons": null, "holes": null}, "r2scan_gap_at_one_k_point_ev": 0.185, "largest_force_left_ev_angstrom": 0.264, "structure_from_learned_potential": {"lattice_angstrom": [[9.567, 5.524, 0.0], [-9.567, 5.524, 0.0], [0.0, 0.0, 48.019]], "sites_fractional": [["Ga", 0.0071, 0.5019, 0.5859], ["Ga", 0.1719, 0.8354, 0.5825], ["Ga", 0.0062, 0.0003, 0.5817], ["Ga", 0.1772, 0.3351, 0.5839], ["Ga", 0.338, 0.6711, 0.5853], ["Ga", 0.3527, 0.1723, 0.5848], ["Ga", 0.5132, 0.5089, 0.5845], ["Ga", 0.673, 0.8398, 0.5833], ["Ga", 0.5075, 0.0189, 0.5851], ["Ga", 0.6557, 0.3217, 0.5848], ["Ga", 0.8398, 0.6685, 0.5814], ["Ga", 0.8473, 0.1718, 0.5851], ["N", 0.1703, 0.6681, 0.5706], ["N", 0.3384, 0.0023, 0.5701], ["N", 0.1795, 0.1669, 0.5707], ["N", 0.3442, 0.5059, 0.5719], ["N", 0.5039, 0.8441, 0.5727], ["N", 0.5044, 0.3416, 0.5693], ["N", 0.675, 0.6735, 0.5699], ["N", 0.8388, 0.0032, 0.57], ["N", 0.6802, 0.1701, 0.5708], ["N", 0.8313, 0.493, 0.5731], ["N", 0.0043, 0.8325, 0.5691], ["N", 0.0103, 0.3387, 0.5709], ["Ga", 0.1669, 0.6662, 0.5304], ["Ga", 0.334, 0.0006, 0.5299], ["Ga", 0.1692, 0.1671, 0.5303], ["Ga", 0.3349, 0.5007, 0.5309], ["Ga", 0.4998, 0.835, 0.5311], ["Ga", 0.5001, 0.3343, 0.5297], ["Ga", 0.667, 0.6671, 0.5298], ["Ga", 0.8335, 0.0007, 0.5299], ["Ga", 0.6687, 0.1667, 0.5303], ["Ga", 0.8329, 0.4977, 0.5311], ["Ga", 0.0006, 0.8335, 0.5292], ["Ga", 0.0011, 0.3341, 0.5306], ["N", 0.0, 0.5, 0.5169], ["N", 0.1667, 0.8333, 0.5169], ["N", 0.0, 0.0, 0.5169], ["N", 0.1667, 0.3333, 0.5169], ["N", 0.3333, 0.6667, 0.5169], ["N", 0.3333, 0.1667, 0.5169], ["N", 0.5, 0.5, 0.5169], ["N", 0.6667, 0.8333, 0.5169], ["N", 0.5, 0.0, 0.5169], ["N", 0.6667, 0.3333, 0.5169], ["N", 0.8333, 0.6667, 0.5169], ["N", 0.8333, 0.1667, 0.5169], ["Ga", 0.0, 0.5, 0.4761], ["Ga", 0.1667, 0.8333, 0.4761], ["Ga", 0.0, 0.0, 0.4761], ["Ga", 0.1667, 0.3333, 0.4761], ["Ga", 0.3333, 0.6667, 0.4761], ["Ga", 0.3333, 0.1667, 0.4761], ["Ga", 0.5, 0.5, 0.4761], ["Ga", 0.6667, 0.8333, 0.4761], ["Ga", 0.5, 0.0, 0.4761], ["Ga", 0.6667, 0.3333, 0.4761], ["Ga", 0.8333, 0.6667, 0.4761], ["Ga", 0.8333, 0.1667, 0.4761], ["N", 0.1667, 0.6667, 0.4628], ["N", 0.3333, 1.0, 0.4628], ["N", 0.1667, 0.1667, 0.4628], ["N", 0.3333, 0.5, 0.4628], ["N", 0.5, 0.8333, 0.4628], ["N", 0.5, 0.3333, 0.4628], ["N", 0.6667, 0.6667, 0.4628], ["N", 0.8333, 1.0, 0.4628], ["N", 0.6667, 0.1667, 0.4628], ["N", 0.8333, 0.5, 0.4628], ["N", 0.0, 0.8333, 0.4628], ["N", 1.0, 0.3333, 0.4628], ["Ga", 0.1667, 0.6667, 0.422], ["Ga", 0.3333, 1.0, 0.422], ["Ga", 0.1667, 0.1667, 0.422], ["Ga", 0.3333, 0.5, 0.422], ["Ga", 0.5, 0.8333, 0.422], ["Ga", 0.5, 0.3333, 0.422], ["Ga", 0.6667, 0.6667, 0.422], ["Ga", 0.8333, 1.0, 0.422], ["Ga", 0.6667, 0.1667, 0.422], ["Ga", 0.8333, 0.5, 0.422], ["Ga", 0.0, 0.8333, 0.422], ["Ga", 1.0, 0.3333, 0.422], ["N", 0.0, 0.5, 0.4087], ["N", 0.1667, 0.8333, 0.4087], ["N", 0.0, 0.0, 0.4087], ["N", 0.1667, 0.3333, 0.4087], ["N", 0.3333, 0.6667, 0.4087], ["N", 0.3333, 0.1667, 0.4087], ["N", 0.5, 0.5, 0.4087], ["N", 0.6667, 0.8333, 0.4087], ["N", 0.5, 0.0, 0.4087], ["N", 0.6667, 0.3333, 0.4087], ["N", 0.8333, 0.6667, 0.4087], ["N", 0.8333, 0.1667, 0.4087], ["Ga", 0.0, 0.5, 0.368], ["Ga", 0.1667, 0.8333, 0.368], ["Ga", 0.0, 0.0, 0.368], ["Ga", 0.1667, 0.3333, 0.368], ["Ga", 0.3333, 0.6667, 0.368], ["Ga", 0.3333, 0.1667, 0.368], ["Ga", 0.5, 0.5, 0.368], ["Ga", 0.6667, 0.8333, 0.368], ["Ga", 0.5, 0.0, 0.368], ["Ga", 0.6667, 0.3333, 0.368], ["Ga", 0.8333, 0.6667, 0.368], ["Ga", 0.8333, 0.1667, 0.368], ["N", 0.1667, 0.6667, 0.3546], ["N", 0.3333, 1.0, 0.3546], ["N", 0.1667, 0.1667, 0.3546], ["N", 0.3333, 0.5, 0.3546], ["N", 0.5, 0.8333, 0.3546], ["N", 0.5, 0.3333, 0.3546], ["N", 0.6667, 0.6667, 0.3546], ["N", 0.8333, 1.0, 0.3546], ["N", 0.6667, 0.1667, 0.3546], ["N", 0.8333, 0.5, 0.3546], ["N", 0.0, 0.8333, 0.3546], ["N", 1.0, 0.3333, 0.3546], ["H", 0.3333, 1.0, 0.3334], ["H", 0.1667, 0.1667, 0.3334], ["H", 0.3333, 0.5, 0.3334], ["H", 0.5, 0.8333, 0.3334], ["H", 0.6667, 0.6667, 0.3334], ["H", 0.6667, 0.1667, 0.3334], ["H", 0.8333, 0.5, 0.3334], ["H", 0.0, 0.8333, 0.3334], ["H", 1.0, 0.3333, 0.3334], ["Ga", 0.9958, 0.5039, 0.0015], ["Ga", 0.1659, 0.8343, 0.0075], ["Ga", 0.0055, 0.0073, 0.002], ["Ga", 0.1613, 0.3346, 1.0], ["Ga", 0.327, 0.6657, 0.9997], ["Ga", 0.3374, 0.1642, 0.0003], ["Ga", 0.4967, 0.5067, 0.9992], ["Ga", 0.6667, 0.8379, 0.0007], ["Ga", 0.4983, 0.003, 0.9954], ["Ga", 0.6586, 0.3394, 0.998], ["Ga", 0.8328, 0.6683, 0.0006], ["Ga", 0.8307, 0.1717, 0.0068], ["N", 0.1625, 0.6664, 0.0147], ["N", 0.3344, 0.9961, 0.0146], ["N", 0.1724, 0.172, 0.0127], ["N", 0.3281, 0.4996, 0.0136], ["N", 0.4977, 0.8345, 0.012], ["N", 0.4957, 0.3392, 0.0133], ["N", 0.6695, 0.6723, 0.0129], ["N", 0.8348, 0.0053, 0.0139], ["N", 0.6613, 0.1713, 0.0115], ["N", 0.8281, 0.5011, 0.0127], ["N", 0.9981, 0.8346, 0.0142], ["N", 0.9959, 0.3384, 0.0151], ["Ga", 0.167, 0.6654, 0.0554], ["Ga", 0.3355, 0.001, 0.0552], ["Ga", 0.1688, 0.1685, 0.054], ["Ga", 0.3332, 0.4999, 0.0539], ["Ga", 0.4991, 0.8335, 0.0532], ["Ga", 0.4996, 0.3349, 0.0538], ["Ga", 0.6664, 0.6667, 0.0541], ["Ga", 0.8331, 0.9993, 0.0552], ["Ga", 0.6635, 0.1671, 0.054], ["Ga", 0.832, 0.4995, 0.0541], ["Ga", 0.9985, 0.8329, 0.0554], ["Ga", 0.0012, 0.3351, 0.0555], ["N", 0.0, 0.5, 0.0674], ["N", 0.1667, 0.8333, 0.0674], ["N", 0.0, 0.0, 0.0674], ["N", 0.1667, 0.3333, 0.0674], ["N", 0.3333, 0.6667, 0.0674], ["N", 0.3333, 0.1667, 0.0674], ["N", 0.5, 0.5, 0.0674], ["N", 0.6667, 0.8333, 0.0674], ["N", 0.5, 0.0, 0.0674], ["N", 0.6667, 0.3333, 0.0674], ["N", 0.8333, 0.6667, 0.0674], ["N", 0.8333, 0.1667, 0.0674], ["Ga", 0.0, 0.5, 0.1082], ["Ga", 0.1667, 0.8333, 0.1082], ["Ga", 0.0, 0.0, 0.1082], ["Ga", 0.1667, 0.3333, 0.1082], ["Ga", 0.3333, 0.6667, 0.1082], ["Ga", 0.3333, 0.1667, 0.1082], ["Ga", 0.5, 0.5, 0.1082], ["Ga", 0.6667, 0.8333, 0.1082], ["Ga", 0.5, 0.0, 0.1082], ["Ga", 0.6667, 0.3333, 0.1082], ["Ga", 0.8333, 0.6667, 0.1082], ["Ga", 0.8333, 0.1667, 0.1082], ["N", 0.1667, 0.6667, 0.1215], ["N", 0.3333, 1.0, 0.1215], ["N", 0.1667, 0.1667, 0.1215], ["N", 0.3333, 0.5, 0.1215], ["N", 0.5, 0.8333, 0.1215], ["N", 0.5, 0.3333, 0.1215], ["N", 0.6667, 0.6667, 0.1215], ["N", 0.8333, 1.0, 0.1215], ["N", 0.6667, 0.1667, 0.1215], ["N", 0.8333, 0.5, 0.1215], ["N", 0.0, 0.8333, 0.1215], ["N", 1.0, 0.3333, 0.1215], ["Ga", 0.1667, 0.6667, 0.1623], ["Ga", 0.3333, 1.0, 0.1623], ["Ga", 0.1667, 0.1667, 0.1623], ["Ga", 0.3333, 0.5, 0.1623], ["Ga", 0.5, 0.8333, 0.1623], ["Ga", 0.5, 0.3333, 0.1623], ["Ga", 0.6667, 0.6667, 0.1623], ["Ga", 0.8333, 1.0, 0.1623], ["Ga", 0.6667, 0.1667, 0.1623], ["Ga", 0.8333, 0.5, 0.1623], ["Ga", 0.0, 0.8333, 0.1623], ["Ga", 1.0, 0.3333, 0.1623], ["N", 0.0, 0.5, 0.1756], ["N", 0.1667, 0.8333, 0.1756], ["N", 0.0, 0.0, 0.1756], ["N", 0.1667, 0.3333, 0.1756], ["N", 0.3333, 0.6667, 0.1756], ["N", 0.3333, 0.1667, 0.1756], ["N", 0.5, 0.5, 0.1756], ["N", 0.6667, 0.8333, 0.1756], ["N", 0.5, 0.0, 0.1756], ["N", 0.6667, 0.3333, 0.1756], ["N", 0.8333, 0.6667, 0.1756], ["N", 0.8333, 0.1667, 0.1756], ["Ga", 0.0, 0.5, 0.2163], ["Ga", 0.1667, 0.8333, 0.2163], ["Ga", 0.0, 0.0, 0.2163], ["Ga", 0.1667, 0.3333, 0.2163], ["Ga", 0.3333, 0.6667, 0.2163], ["Ga", 0.3333, 0.1667, 0.2163], ["Ga", 0.5, 0.5, 0.2163], ["Ga", 0.6667, 0.8333, 0.2163], ["Ga", 0.5, 0.0, 0.2163], ["Ga", 0.6667, 0.3333, 0.2163], ["Ga", 0.8333, 0.6667, 0.2163], ["Ga", 0.8333, 0.1667, 0.2163], ["N", 0.1667, 0.6667, 0.2297], ["N", 0.3333, 1.0, 0.2297], ["N", 0.1667, 0.1667, 0.2297], ["N", 0.3333, 0.5, 0.2297], ["N", 0.5, 0.8333, 0.2297], ["N", 0.5, 0.3333, 0.2297], ["N", 0.6667, 0.6667, 0.2297], ["N", 0.8333, 1.0, 0.2297], ["N", 0.6667, 0.1667, 0.2297], ["N", 0.8333, 0.5, 0.2297], ["N", 0.0, 0.8333, 0.2297], ["N", 1.0, 0.3333, 0.2297], ["H", 0.3333, 1.0, 0.2509], ["H", 0.1667, 0.1667, 0.2509], ["H", 0.3333, 0.5, 0.2509], ["H", 0.5, 0.8333, 0.2509], ["H", 0.6667, 0.6667, 0.2509], ["H", 0.6667, 0.1667, 0.2509], ["H", 0.8333, 0.5, 0.2509], ["H", 0.0, 0.8333, 0.2509], ["H", 1.0, 0.3333, 0.2509], ["O", 0.0211, 0.5169, 0.6239], ["O", 0.1677, 0.8569, 0.6202], ["O", 0.1082, 0.8817, 0.7578], ["Ge", 0.1306, 0.7817, 0.6882], ["O", 0.5906, 0.3618, 0.853], ["Ge", 0.8743, 0.8664, 0.949], ["O", 0.1713, 0.299, 0.6209], ["O", 0.2395, 0.9438, 0.809], ["Ge", 0.2673, 0.9825, 0.7395], ["O", 0.4213, 0.4467, 0.8265], ["Ge", 0.6522, 0.5178, 0.7432], ["O", 0.3337, 0.276, 0.9398], ["N", 0.0788, 0.4616, 0.8525], ["O", 0.7231, 0.8714, 0.9615], ["O", 0.1341, 0.6454, 0.7459], ["O", 0.4051, 0.9729, 0.906], ["O", 0.5706, 0.3484, 0.7303], ["Ge", 0.1405, 0.4778, 0.9465], ["N", 0.0683, 0.6376, 0.8006], ["Ge", 0.0598, 0.3165, 0.6847], ["Ge", 0.4879, 0.8016, 0.8216], ["Ge", 0.8856, 0.7778, 0.6948], ["Ge", 0.704, 0.0395, 0.8737], ["Ge", 0.56, 0.5549, 0.8049], ["O", 0.3178, 0.7459, 0.8358], ["O", 0.6425, 0.3768, 0.961], ["O", 0.1375, 0.8014, 0.9363], ["O", 0.5124, 0.2056, 0.8018], ["Ge", 0.1886, 0.603, 0.7779], ["Ge", 0.5631, 0.2331, 0.6501], ["O", 0.6581, 0.6265, 0.7153], ["O", 0.1182, 0.3478, 0.7192], ["O", 0.5002, 0.6908, 0.6732], ["O", 0.8196, 0.58, 0.7557], ["N", 0.9582, 0.662, 0.7055], ["Ge", 0.9696, 0.5155, 0.8297], ["O", 0.8658, 0.0207, 0.8104], ["N", 0.2923, 0.642, 0.9615], ["O", 0.7459, 0.7025, 0.6656], ["O", 0.0859, 0.2301, 0.8986], ["O", 0.9032, 0.6934, 0.9032], ["Ge", 0.4776, 0.4307, 0.8604], ["N", 0.514, 0.1852, 0.6134], ["N", 0.5914, 0.8663, 0.8595], ["O", 0.0193, 0.9989, 0.9643], ["N", 0.1436, 0.9632, 0.8893], ["O", 0.6791, 0.4959, 0.8033], ["Ge", 0.9536, 0.5673, 0.7369], ["Ge", 0.9752, 0.6432, 0.9372], ["O", 0.6331, 0.7856, 0.6196], ["O", 0.7077, 0.4131, 0.655], ["Ge", 0.489, 0.5958, 0.7027], ["O", 0.4364, 0.6723, 0.7282], ["O", 0.2102, 0.7219, 0.6664], ["Ge", 0.2246, 0.8638, 0.9037], ["N", 0.041, 0.8672, 0.6721], ["O", 0.4089, 0.1222, 0.9684], ["O", 0.8835, 0.9098, 0.7146], ["Ge", 0.5381, 0.7169, 0.8819], ["O", 0.914, 0.6038, 0.8522], ["O", 0.8943, 0.3868, 0.7399], ["Ge", 0.4162, 0.0231, 0.7972], ["Ge", 0.8035, 0.5178, 0.8825], ["N", 0.337, 0.2957, 0.8801], ["Ge", 0.4218, 0.2769, 0.7075], ["N", 0.9519, 0.4994, 0.9086], ["O", 0.6396, 0.1532, 0.8672], ["O", 0.8712, 0.6824, 0.6214], ["O", 0.546, 0.2556, 0.9104], ["O", 0.1145, 0.417, 0.7759], ["O", 0.5372, 0.5507, 0.7665], ["Ge", 0.2616, 0.3231, 0.9116], ["O", 0.325, 0.6548, 0.6228], ["O", 0.5633, 0.9908, 0.9605], ["O", 0.8151, 0.3566, 0.8205], ["Ge", 0.79, 0.8552, 0.7952], ["Ge", 0.0106, 0.3133, 0.8787], ["Ge", 0.4859, 0.2596, 0.944], ["Ge", 0.5142, 0.718, 0.761], ["O", 0.8807, 0.2683, 0.6844], ["N", 0.9954, 0.4186, 0.9132], ["O", 0.4053, 0.0029, 0.7607], ["O", 0.4367, 0.2186, 0.6748], ["O", 0.9195, 0.805, 0.8001], ["N", 0.8828, 0.1513, 0.8611], ["Ge", 0.2382, 0.6252, 0.8624], ["Ge", 0.7174, 0.5617, 0.6401], ["O", 0.6919, 0.0244, 0.715], ["O", 0.5661, 0.5008, 0.6214], ["O", 0.6067, 0.1125, 0.6644], ["N", 0.3815, 0.696, 0.7858], ["O", 0.5159, 0.5616, 0.9624], ["Ge", 0.649, 0.3407, 0.82], ["Ge", 0.0199, 0.1539, 0.6339], ["O", 0.5325, 0.971, 0.8099], ["O", 0.004, 0.5318, 0.9623], ["O", 0.9194, 0.1376, 0.7526], ["O", 0.2907, 0.1457, 0.7281], ["Ge", 0.0814, 0.8142, 0.7925], ["N", 0.9897, 0.9873, 0.6207], ["Ge", 0.6221, 0.9221, 0.9357], ["O", 0.8839, 0.8818, 0.8586], ["Ge", 0.1758, 0.586, 0.6429], ["O", 0.3758, 0.0912, 0.8568], ["O", 0.7176, 0.049, 0.911], ["O", 0.3882, 0.4151, 0.7009], ["Ge", 0.7377, 0.1002, 0.6812], ["O", 0.1933, 0.7066, 0.8887], ["O", 0.0913, 0.3221, 0.9646], ["Ge", 0.0287, 0.8633, 0.6349], ["Ge", 0.4169, 0.6113, 0.942], ["O", 0.8691, 0.7015, 0.9593], ["O", 0.3711, 0.5871, 0.8696], ["O", 0.269, 0.8961, 0.7096], ["Ge", 0.8007, 0.984, 0.7346], ["O", 0.0535, 0.1687, 0.6701], ["N", 0.703, 0.8549, 0.7618], ["O", 0.8641, 0.9021, 0.9144], ["O", 0.1274, 0.1218, 0.8398], ["Ge", 0.651, 0.7993, 0.6543], ["Ge", 0.0078, 0.3203, 0.7473], ["Ge", 0.955, 0.8628, 0.8893], ["O", 0.8752, 0.1694, 0.6228], ["N", 0.2733, 0.4847, 0.9202], ["Ge", 0.2365, 0.1171, 0.8657], ["O", 0.76, 0.9676, 0.6655], ["Ge", 0.4921, 0.1262, 0.8849], ["Ge", 0.9458, 0.0489, 0.8427], ["N", 0.5302, 0.7545, 0.9186], ["O", 0.5979, 0.5914, 0.8772], ["O", 0.1729, 0.4686, 0.6679], ["N", 0.6217, 0.7356, 0.8128]]}, "structure_after_r2scan": {"lattice_angstrom": [[9.567, 5.524, 0.0], [-9.567, 5.524, 0.0], [0.0, 0.0, 48.019]], "sites_fractional": [["Ga", 0.0032, 0.4983, 0.5858], ["Ga", 0.1682, 0.8327, 0.583], ["Ga", 0.0028, 0.9969, 0.5821], ["Ga", 0.173, 0.3316, 0.5843], ["Ga", 0.3337, 0.6668, 0.586], ["Ga", 0.3496, 0.1693, 0.5849], ["Ga", 0.5094, 0.5049, 0.5844], ["Ga", 0.6689, 0.8356, 0.5839], ["Ga", 0.5043, 0.0159, 0.5855], ["Ga", 0.6524, 0.3184, 0.5849], ["Ga", 0.8364, 0.6652, 0.5817], ["Ga", 0.843, 0.1684, 0.585], ["N", 0.1674, 0.6657, 0.571], ["N", 0.3351, 0.9991, 0.5704], ["N", 0.1764, 0.1641, 0.571], ["N", 0.3404, 0.5026, 0.5721], ["N", 0.5001, 0.8404, 0.5732], ["N", 0.5018, 0.338, 0.5693], ["N", 0.672, 0.6704, 0.5702], ["N", 0.8351, 0.9993, 0.5702], ["N", 0.6764, 0.1671, 0.5708], ["N", 0.8284, 0.4906, 0.5731], ["N", 0.001, 0.8296, 0.5693], ["N", 0.0069, 0.3354, 0.5708], ["Ga", 0.1667, 0.6661, 0.5306], ["Ga", 0.3336, 0.0002, 0.53], ["Ga", 0.169, 0.1669, 0.5305], ["Ga", 0.3343, 0.5003, 0.531], ["Ga", 0.4993, 0.8347, 0.5314], ["Ga", 0.4998, 0.334, 0.5296], ["Ga", 0.6669, 0.667, 0.5299], ["Ga", 0.833, 0.0001, 0.5301], ["Ga", 0.6683, 0.1665, 0.5303], ["Ga", 0.8325, 0.4974, 0.5311], ["Ga", 0.0003, 0.8331, 0.5294], ["Ga", 0.0008, 0.3337, 0.5306], ["N", 0.0, 0.5, 0.5169], ["N", 0.1667, 0.8333, 0.5169], ["N", 0.0, 0.0, 0.5169], ["N", 0.1667, 0.3333, 0.5169], ["N", 0.3333, 0.6667, 0.5169], ["N", 0.3333, 0.1667, 0.5169], ["N", 0.5, 0.5, 0.5169], ["N", 0.6667, 0.8333, 0.5169], ["N", 0.5, 0.0, 0.5169], ["N", 0.6667, 0.3333, 0.5169], ["N", 0.8333, 0.6667, 0.5169], ["N", 0.8333, 0.1667, 0.5169], ["Ga", 0.0, 0.5, 0.4761], ["Ga", 0.1667, 0.8333, 0.4761], ["Ga", 0.0, 0.0, 0.4761], ["Ga", 0.1667, 0.3333, 0.4761], ["Ga", 0.3333, 0.6667, 0.4761], ["Ga", 0.3333, 0.1667, 0.4761], ["Ga", 0.5, 0.5, 0.4761], ["Ga", 0.6667, 0.8333, 0.4761], ["Ga", 0.5, 0.0, 0.4761], ["Ga", 0.6667, 0.3333, 0.4761], ["Ga", 0.8333, 0.6667, 0.4761], ["Ga", 0.8333, 0.1667, 0.4761], ["N", 0.1667, 0.6667, 0.4628], ["N", 0.3333, 1.0, 0.4628], ["N", 0.1667, 0.1667, 0.4628], ["N", 0.3333, 0.5, 0.4628], ["N", 0.5, 0.8333, 0.4628], ["N", 0.5, 0.3333, 0.4628], ["N", 0.6667, 0.6667, 0.4628], ["N", 0.8333, 1.0, 0.4628], ["N", 0.6667, 0.1667, 0.4628], ["N", 0.8333, 0.5, 0.4628], ["N", 0.0, 0.8333, 0.4628], ["N", 1.0, 0.3333, 0.4628], ["Ga", 0.1667, 0.6667, 0.422], ["Ga", 0.3333, 1.0, 0.422], ["Ga", 0.1667, 0.1667, 0.422], ["Ga", 0.3333, 0.5, 0.422], ["Ga", 0.5, 0.8333, 0.422], ["Ga", 0.5, 0.3333, 0.422], ["Ga", 0.6667, 0.6667, 0.422], ["Ga", 0.8333, 1.0, 0.422], ["Ga", 0.6667, 0.1667, 0.422], ["Ga", 0.8333, 0.5, 0.422], ["Ga", 0.0, 0.8333, 0.422], ["Ga", 1.0, 0.3333, 0.422], ["N", 0.0, 0.5, 0.4087], ["N", 0.1667, 0.8333, 0.4087], ["N", 0.0, 0.0, 0.4087], ["N", 0.1667, 0.3333, 0.4087], ["N", 0.3333, 0.6667, 0.4087], ["N", 0.3333, 0.1667, 0.4087], ["N", 0.5, 0.5, 0.4087], ["N", 0.6667, 0.8333, 0.4087], ["N", 0.5, 0.0, 0.4087], ["N", 0.6667, 0.3333, 0.4087], ["N", 0.8333, 0.6667, 0.4087], ["N", 0.8333, 0.1667, 0.4087], ["Ga", 0.0, 0.5, 0.368], ["Ga", 0.1667, 0.8333, 0.368], ["Ga", 0.0, 0.0, 0.368], ["Ga", 0.1667, 0.3333, 0.368], ["Ga", 0.3333, 0.6667, 0.368], ["Ga", 0.3333, 0.1667, 0.368], ["Ga", 0.5, 0.5, 0.368], ["Ga", 0.6667, 0.8333, 0.368], ["Ga", 0.5, 0.0, 0.368], ["Ga", 0.6667, 0.3333, 0.368], ["Ga", 0.8333, 0.6667, 0.368], ["Ga", 0.8333, 0.1667, 0.368], ["N", 0.1667, 0.6667, 0.3546], ["N", 0.3333, 1.0, 0.3546], ["N", 0.1667, 0.1667, 0.3546], ["N", 0.3333, 0.5, 0.3546], ["N", 0.5, 0.8333, 0.3546], ["N", 0.5, 0.3333, 0.3546], ["N", 0.6667, 0.6667, 0.3546], ["N", 0.8333, 1.0, 0.3546], ["N", 0.6667, 0.1667, 0.3546], ["N", 0.8333, 0.5, 0.3546], ["N", 0.0, 0.8333, 0.3546], ["N", 1.0, 0.3333, 0.3546], ["H", 0.3333, 1.0, 0.3334], ["H", 0.1667, 0.1667, 0.3334], ["H", 0.3333, 0.5, 0.3334], ["H", 0.5, 0.8333, 0.3334], ["H", 0.6667, 0.6667, 0.3334], ["H", 0.6667, 0.1667, 0.3334], ["H", 0.8333, 0.5, 0.3334], ["H", 0.0, 0.8333, 0.3334], ["H", 1.0, 0.3333, 0.3334], ["Ga", 0.9947, 0.5011, 0.0008], ["Ga", 0.163, 0.831, 0.0064], ["Ga", 0.004, 0.0045, 0.0011], ["Ga", 0.1607, 0.3332, 0.9992], ["Ga", 0.3236, 0.6615, 0.998], ["Ga", 0.3375, 0.161, 0.9999], ["Ga", 0.4954, 0.5027, 0.9995], ["Ga", 0.6641, 0.8358, 1.0], ["Ga", 0.4953, 0.0025, 0.994], ["Ga", 0.6588, 0.3366, 0.9975], ["Ga", 0.83, 0.6652, 1.0], ["Ga", 0.8332, 0.1712, 0.0051], ["N", 0.1617, 0.6645, 0.0144], ["N", 0.3309, 0.9924, 0.0148], ["N", 0.1716, 0.1693, 0.0124], ["N", 0.327, 0.497, 0.0136], ["N", 0.4947, 0.8311, 0.0117], ["N", 0.4955, 0.3356, 0.0133], ["N", 0.6677, 0.6705, 0.0131], ["N", 0.8339, 0.0034, 0.0135], ["N", 0.6621, 0.1683, 0.0111], ["N", 0.8269, 0.4991, 0.0128], ["N", 0.9961, 0.8319, 0.0141], ["N", 0.9962, 0.3373, 0.0152], ["Ga", 0.1672, 0.6654, 0.0548], ["Ga", 0.3348, 0.0001, 0.0548], ["Ga", 0.1688, 0.1684, 0.0535], ["Ga", 0.3328, 0.4997, 0.0536], ["Ga", 0.4984, 0.8329, 0.0526], ["Ga", 0.4995, 0.3344, 0.0536], ["Ga", 0.6664, 0.6669, 0.0537], ["Ga", 0.8328, 0.9994, 0.0546], ["Ga", 0.6637, 0.1666, 0.0532], ["Ga", 0.8318, 0.4994, 0.0536], ["Ga", 0.9984, 0.8326, 0.0549], ["Ga", 0.0008, 0.3348, 0.0551], ["N", 0.0, 0.5, 0.0674], ["N", 0.1667, 0.8333, 0.0674], ["N", 0.0, 0.0, 0.0674], ["N", 0.1667, 0.3333, 0.0674], ["N", 0.3333, 0.6667, 0.0674], ["N", 0.3333, 0.1667, 0.0674], ["N", 0.5, 0.5, 0.0674], ["N", 0.6667, 0.8333, 0.0674], ["N", 0.5, 0.0, 0.0674], ["N", 0.6667, 0.3333, 0.0674], ["N", 0.8333, 0.6667, 0.0674], ["N", 0.8333, 0.1667, 0.0674], ["Ga", 0.0, 0.5, 0.1082], ["Ga", 0.1667, 0.8333, 0.1082], ["Ga", 0.0, 0.0, 0.1082], ["Ga", 0.1667, 0.3333, 0.1082], ["Ga", 0.3333, 0.6667, 0.1082], ["Ga", 0.3333, 0.1667, 0.1082], ["Ga", 0.5, 0.5, 0.1082], ["Ga", 0.6667, 0.8333, 0.1082], ["Ga", 0.5, 0.0, 0.1082], ["Ga", 0.6667, 0.3333, 0.1082], ["Ga", 0.8333, 0.6667, 0.1082], ["Ga", 0.8333, 0.1667, 0.1082], ["N", 0.1667, 0.6667, 0.1215], ["N", 0.3333, 1.0, 0.1215], ["N", 0.1667, 0.1667, 0.1215], ["N", 0.3333, 0.5, 0.1215], ["N", 0.5, 0.8333, 0.1215], ["N", 0.5, 0.3333, 0.1215], ["N", 0.6667, 0.6667, 0.1215], ["N", 0.8333, 1.0, 0.1215], ["N", 0.6667, 0.1667, 0.1215], ["N", 0.8333, 0.5, 0.1215], ["N", 0.0, 0.8333, 0.1215], ["N", 1.0, 0.3333, 0.1215], ["Ga", 0.1667, 0.6667, 0.1623], ["Ga", 0.3333, 1.0, 0.1623], ["Ga", 0.1667, 0.1667, 0.1623], ["Ga", 0.3333, 0.5, 0.1623], ["Ga", 0.5, 0.8333, 0.1623], ["Ga", 0.5, 0.3333, 0.1623], ["Ga", 0.6667, 0.6667, 0.1623], ["Ga", 0.8333, 1.0, 0.1623], ["Ga", 0.6667, 0.1667, 0.1623], ["Ga", 0.8333, 0.5, 0.1623], ["Ga", 0.0, 0.8333, 0.1623], ["Ga", 1.0, 0.3333, 0.1623], ["N", 0.0, 0.5, 0.1756], ["N", 0.1667, 0.8333, 0.1756], ["N", 0.0, 0.0, 0.1756], ["N", 0.1667, 0.3333, 0.1756], ["N", 0.3333, 0.6667, 0.1756], ["N", 0.3333, 0.1667, 0.1756], ["N", 0.5, 0.5, 0.1756], ["N", 0.6667, 0.8333, 0.1756], ["N", 0.5, 0.0, 0.1756], ["N", 0.6667, 0.3333, 0.1756], ["N", 0.8333, 0.6667, 0.1756], ["N", 0.8333, 0.1667, 0.1756], ["Ga", 0.0, 0.5, 0.2163], ["Ga", 0.1667, 0.8333, 0.2163], ["Ga", 0.0, 0.0, 0.2163], ["Ga", 0.1667, 0.3333, 0.2163], ["Ga", 0.3333, 0.6667, 0.2163], ["Ga", 0.3333, 0.1667, 0.2163], ["Ga", 0.5, 0.5, 0.2163], ["Ga", 0.6667, 0.8333, 0.2163], ["Ga", 0.5, 0.0, 0.2163], ["Ga", 0.6667, 0.3333, 0.2163], ["Ga", 0.8333, 0.6667, 0.2163], ["Ga", 0.8333, 0.1667, 0.2163], ["N", 0.1667, 0.6667, 0.2297], ["N", 0.3333, 1.0, 0.2297], ["N", 0.1667, 0.1667, 0.2297], ["N", 0.3333, 0.5, 0.2297], ["N", 0.5, 0.8333, 0.2297], ["N", 0.5, 0.3333, 0.2297], ["N", 0.6667, 0.6667, 0.2297], ["N", 0.8333, 1.0, 0.2297], ["N", 0.6667, 0.1667, 0.2297], ["N", 0.8333, 0.5, 0.2297], ["N", 0.0, 0.8333, 0.2297], ["N", 1.0, 0.3333, 0.2297], ["H", 0.3333, 1.0, 0.2509], ["H", 0.1667, 0.1667, 0.2509], ["H", 0.3333, 0.5, 0.2509], ["H", 0.5, 0.8333, 0.2509], ["H", 0.6667, 0.6667, 0.2509], ["H", 0.6667, 0.1667, 0.2509], ["H", 0.8333, 0.5, 0.2509], ["H", 0.0, 0.8333, 0.2509], ["H", 1.0, 0.3333, 0.2509], ["O", 0.0114, 0.5059, 0.6238], ["O", 0.1583, 0.8504, 0.6207], ["O", 0.0885, 0.8637, 0.7582], ["Ge", 0.1128, 0.7645, 0.689], ["O", 0.5623, 0.3254, 0.8543], ["Ge", 0.871, 0.8549, 0.9483], ["O", 0.161, 0.294, 0.6212], ["O", 0.2203, 0.9277, 0.8092], ["Ge", 0.2484, 0.9652, 0.7402], ["O", 0.4016, 0.4194, 0.8269], ["Ge", 0.6336, 0.4967, 0.7436], ["O", 0.3259, 0.2461, 0.9402], ["N", 0.0598, 0.444, 0.8546], ["O", 0.7195, 0.8616, 0.9612], ["O", 0.1153, 0.6236, 0.7456], ["O", 0.3856, 0.9851, 0.9082], ["O", 0.5521, 0.3291, 0.7299], ["Ge", 0.1276, 0.4559, 0.9431], ["N", 0.0503, 0.6201, 0.7998], ["Ge", 0.0452, 0.3035, 0.6856], ["Ge", 0.4645, 0.7802, 0.8229], ["Ge", 0.8661, 0.759, 0.6957], ["Ge", 0.6848, 0.0187, 0.8734], ["Ge", 0.5423, 0.5322, 0.8062], ["O", 0.2928, 0.7193, 0.8362], ["O", 0.6413, 0.3653, 0.9605], ["O", 0.1161, 0.7884, 0.936], ["O", 0.5036, 0.1897, 0.8018], ["Ge", 0.1708, 0.5852, 0.778], ["Ge", 0.5517, 0.2246, 0.6506], ["O", 0.6438, 0.609, 0.7158], ["O", 0.1013, 0.3308, 0.7201], ["O", 0.4843, 0.6746, 0.6739], ["O", 0.7994, 0.5562, 0.7564], ["N", 0.9402, 0.645, 0.7064], ["Ge", 0.9602, 0.5047, 0.8307], ["O", 0.8441, 0.0018, 0.8118], ["N", 0.2832, 0.6194, 0.9604], ["O", 0.7295, 0.6893, 0.6661], ["O", 0.0719, 0.2071, 0.9], ["O", 0.8685, 0.6631, 0.9032], ["Ge", 0.4569, 0.4037, 0.8611], ["N", 0.51, 0.1803, 0.6135], ["N", 0.5712, 0.8427, 0.8595], ["O", 0.0142, 0.9906, 0.9638], ["N", 0.1187, 0.928, 0.8864], ["O", 0.6658, 0.4797, 0.8064], ["Ge", 0.9344, 0.5463, 0.7374], ["Ge", 0.9598, 0.6195, 0.9364], ["O", 0.6223, 0.7746, 0.62], ["O", 0.6958, 0.4043, 0.6559], ["Ge", 0.4744, 0.5805, 0.7036], ["O", 0.4257, 0.6572, 0.7296], ["O", 0.1939, 0.7094, 0.6665], ["Ge", 0.2126, 0.8504, 0.9043], ["N", 0.0218, 0.8483, 0.6729], ["O", 0.4177, 0.1141, 0.9697], ["O", 0.8629, 0.8928, 0.7144], ["Ge", 0.5203, 0.6919, 0.8817], ["O", 0.9253, 0.6078, 0.8531], ["O", 0.8752, 0.3657, 0.74], ["Ge", 0.3986, 0.007, 0.7981], ["Ge", 0.8159, 0.489, 0.8833], ["N", 0.3209, 0.2617, 0.8808], ["Ge", 0.4024, 0.2596, 0.7075], ["N", 0.9577, 0.5052, 0.9093], ["O", 0.6161, 0.1261, 0.8655], ["O", 0.8608, 0.6764, 0.6219], ["O", 0.5531, 0.2534, 0.9096], ["O", 0.0948, 0.3984, 0.7766], ["O", 0.5211, 0.5275, 0.7674], ["Ge", 0.2481, 0.2928, 0.9123], ["O", 0.314, 0.6448, 0.6235], ["O", 0.5506, 0.9665, 0.9602], ["O", 0.8044, 0.3455, 0.8214], ["Ge", 0.7718, 0.8374, 0.7965], ["Ge", 0.9914, 0.2974, 0.8832], ["Ge", 0.4869, 0.2443, 0.943], ["Ge", 0.4995, 0.6981, 0.7631], ["O", 0.8658, 0.2533, 0.6848], ["N", 0.9861, 0.397, 0.9148], ["O", 0.3858, 0.9869, 0.7615], ["O", 0.4204, 0.2091, 0.6741], ["O", 0.9015, 0.7876, 0.8004], ["N", 0.8676, 0.1345, 0.8632], ["Ge", 0.2201, 0.6045, 0.8643], ["Ge", 0.707, 0.5525, 0.6404], ["O", 0.6751, 0.0087, 0.7159], ["O", 0.5572, 0.4906, 0.6212], ["O", 0.591, 0.1031, 0.666], ["N", 0.361, 0.6742, 0.7864], ["O", 0.5135, 0.5454, 0.9627], ["Ge", 0.6356, 0.3209, 0.8218], ["Ge", 0.0101, 0.1475, 0.6342], ["O", 0.5099, 0.9482, 0.8102], ["O", 0.0015, 0.5244, 0.963], ["O", 0.9037, 0.1187, 0.7533], ["O", 0.2711, 0.1271, 0.7277], ["Ge", 0.063, 0.7961, 0.7929], ["N", 0.9847, 0.9825, 0.6211], ["Ge", 0.6117, 0.9011, 0.9351], ["O", 0.8586, 0.8609, 0.8583], ["Ge", 0.1638, 0.5736, 0.6435], ["O", 0.3558, 0.0636, 0.8553], ["O", 0.6989, 0.0292, 0.9105], ["O", 0.3706, 0.3999, 0.7017], ["Ge", 0.721, 0.0864, 0.6824], ["O", 0.2278, 0.709, 0.8925], ["O", 0.0814, 0.3081, 0.9648], ["Ge", 0.0195, 0.8563, 0.6359], ["Ge", 0.4105, 0.5889, 0.942], ["O", 0.8603, 0.6915, 0.96], ["O", 0.3533, 0.5639, 0.8693], ["O", 0.2513, 0.8779, 0.7104], ["Ge", 0.7821, 0.9655, 0.7355], ["O", 0.0419, 0.1583, 0.6704], ["N", 0.6877, 0.8362, 0.7626], ["O", 0.8595, 0.8885, 0.914], ["O", 0.1076, 0.0995, 0.8394], ["Ge", 0.6339, 0.7851, 0.6548], ["Ge", 0.9894, 0.3011, 0.7481], ["Ge", 0.93, 0.8284, 0.8876], ["O", 0.8649, 0.1611, 0.6228], ["N", 0.2727, 0.4583, 0.921], ["Ge", 0.2141, 0.0853, 0.8646], ["O", 0.741, 0.9549, 0.6655], ["Ge", 0.4792, 0.125, 0.8833], ["Ge", 0.9279, 0.0333, 0.8441], ["N", 0.5257, 0.7324, 0.9187], ["O", 0.5772, 0.5652, 0.8769], ["O", 0.1578, 0.4574, 0.6691], ["N", 0.5959, 0.7135, 0.8114]]}, "definitions": "The barrier for holes is the channel's valence edge less the insulator's, and that for electrons is the insulator's conduction edge less the channel's. By our own rule, the glass's valence edge passes over one filled level for every 20 anions, which in oxides usually puts it 0.2 to 0.7 eV under the highest, and with nitrogen can put it further. Its conduction edge passes over up to as many empty levels that are spread over fewer than ten atoms.", "notes_on_the_results": {"why_null": "Most of this design's stacks have no gap, so charge can cross their interfaces and pin the line-up. The mean barriers are left null, as are those of each stack with no gap."}, "run_times": ["r²SCAN and HSE06 on the channel's crystal (4 atoms): 11 s on 16 vCPUs (Intel Xeon).", "melt, quench and vibrations of the glass with PET-MAD, 6 runs (118 atoms): 2,355 to 3,164 s each on 4 vCPUs (AMD EPYC, Intel Xeon).", "r²SCAN relaxation of the glass in the DFT code, 6 runs (118 atoms): 177 to 550 s each on 16 vCPUs (AMD EPYC, Intel Xeon).", "levels of the glass in the DFT code, once with HSE06 and twice with dielectric-dependent PBE0, 6 runs (118 atoms): 454 to 1,623 s each on 16 vCPUs (AMD EPYC, Intel Xeon).", "melt and quench of the insulator on the channel with PET-MAD, 10 runs (300 atoms): 573 to 1,973 s each on 16 vCPUs (AMD EPYC, Intel Xeon).", "r²SCAN relaxation of the stack in the DFT code, 10 runs (390 atoms): 451 to 2,076 s each on 16 vCPUs (AMD EPYC, Intel Xeon)."]}